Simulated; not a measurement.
{"formula": "BPO4", "space_group": "P3_121", "property": "effective masses", "method": {"name": "r²SCAN without spin–orbit coupling or phonons, as the bare bands' conductivity masses, averaged over each edge's carriers at 300 K", "program": "The DFT code and BoltzTraP2 26.3.1", "known_error": "We have no test on bands as narrow as its holes', whose masses depend strongly on the functional, and whose real carriers often hop as small polarons, while in our tests the electrons' masses of 12 semiconductors were 8% off HSE06's."}, "notes": ["A carrier's mass is the harmonic mean over directions.", "The distance to the next band is the least at one k-point, among the states within 0.1 eV of the edge.", "The remaining notes are on the crystal's structure and ground state.", "A real form can lie above another if it is made at high pressure or temperature. DFT can also misrank two forms, as r²SCAN puts rutile above anatase, and hcp Co above bcc.", "The gap in r²SCAN is typically 20 to 30% too narrow, by our tests."], "caution": "The crystal's structure or ground state is in some doubt; see the notes after the results.", "values": {"electron_mass_mₑ": 0.56, "electron_masses_by_direction_mₑ": {"in the ab plane": 0.56, "along c": 0.55}, "electron_density_of_states_mass_mₑ": 0.55, "effective_density_of_conduction_states_at_300_K_per_cm3": 1e+19, "conduction_bottom_at": "Γ", "distance_to_the_next_conduction_band_eV": 0.78, "hole_mass_mₑ": 4.0, "hole_masses_by_direction_mₑ": {"in the ab plane": 7.5, "along c": 2.1}, "hole_density_of_states_mass_mₑ": 7.5, "effective_density_of_valence_states_at_300_K_per_cm3": 5.2e+20, "valence_top_at": "K", "distance_to_the_next_valence_band_eV": 0.03}, "structure": {"cell": {"a": 4.477, "c": 9.943}, "sites": [["B", "3a", 0.4661, 0, "1/3"], ["P", "3b", 0.4654, 0, "5/6"], ["O", "6c", 0.1232, 0.7183, 0.7764], ["O", "6c", 0.1358, 0.7293, 0.2812]], "relaxed_in": "r²SCAN", "starting_structure": "a measured one from the Crystallography Open Database"}, "ground_state": {"method": "r²SCAN", "program": "dft", "energy_above_hull_meV_per_atom": 27, "magnetic_order": "none"}, "notes_on_the_results": {"notes": ["The remaining notes are on the crystal's structure and ground state.", "The crystal lies 27 meV per atom above another structure of this formula, a measured one (COD 1010299) in space group I-4."]}, "run_times": {"this_property": ["r²SCAN single point with band energies (18 atoms, 75 k-points, bands at 50 k-points): 14 s on 4 vCPUs (AMD EPYC).", "r²SCAN single point with band energies, 4 runs (18 atoms, 75 k-points): from 10 s (bands at 98 k-points) to 19 s (bands at 320 k-points) on 16 vCPUs (AMD EPYC), summing to 53 s.", "BoltzTraP2, band interpolation and Boltzmann transport (18 atoms, 5 bands, 396 irreducible k-points): 9 s on 4 vCPUs (AMD EPYC).", "Together these used 16 vCPU-minutes."]}}